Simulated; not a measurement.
{"formula": "CaRuO4F", "space_group": "C2/m", "property": "a calculation that gave no result", "of": {"calculation": "magnetocrystalline anisotropy", "settings": {"functional": "r2SCAN", "self-consistent": false}}, "method": {"name": "magnetocrystalline anisotropy, for the crystal as relaxed in r²SCAN", "program": "dft"}, "notes": ["The remaining notes are on the crystal's structure and ground state.", "r²SCAN can choose the wrong magnetic order, or give one to a crystal that really has none."], "caution": "The crystal's structure or ground state is in some doubt; see the notes after the results.", "structure": {"cell": {"a": 9.287, "b": 7.473, "c": 6.97, "beta": 104.52}, "sites": [["Ca", "4i", 0.1861, 0, 0.1093], ["Ru", "4i", 0.3532, 0, 0.7193], ["O", "4i", 0.2385, 0, 0.4872], ["O", "4i", 0.4596, 0, 0.2606], ["O", "8j", 0.187, 0.3191, 0.146], ["F", "4i", 0.0294, 0, 0.8221]], "relaxed_in": "r²SCAN", "starting_structure": "a calculated one from the Alexandria database"}, "ground_state": {"method": "r²SCAN", "program": "dft", "energy_above_hull_meV_per_atom": 152, "magnetic_order": "antiferromagnetic"}, "notes_on_the_results": {"notes": ["The anisotropy is not settled, since second variation couldn't be solved, and self-consistent runs alone aren't made for an order of so low a symmetry. The finest k-mesh has 75 points, with a smearing of 0.05 eV.", "The remaining notes are on the crystal's structure and ground state.", "Against the structure on which the magnetic orders were first compared, the lowest one's relaxation strains the crystal by up to 1.8% and shifts atoms by up to 0.10 Å.", "Without a U, the gap in r²SCAN of a compound with moments on an open d shell can be several times too narrow.", "The ground state leaves out spin–orbit coupling, which is strong on Ru, and can change or remove the moments, and with them the order and any gap."]}, "run_times": {"this_calculation": ["r²SCAN single point with force-theorem magnetic anisotropy, stopped by an error (14 atoms, 75 k-points, spin-polarised): 59 s on 16 vCPUs (AMD EPYC).", "r²SCAN single point (14 atoms, 75 k-points, spin-polarised): 75 s on 4 vCPUs (AMD EPYC).", "pymatgen, Ewald sums of magnetic dipoles: 1 s on 4 vCPUs (AMD EPYC).", "Together these used 21 vCPU-minutes."]}}